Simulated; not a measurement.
{"step": "Si3H8* + Cl* → SiH3SiH2SiH2* + HCl*", "face": "MnP-type RhSi(011)", "about": "Part of a network of reactions for the thermal atomic layer deposition of RhSi on itself. The slab was cut from the crystal at rev-vdW-DF2's lattice (a = 5.570, b = 3.107, c = 6.393 Å), and is 7.0 Å thick, with its lowest 50% of atoms held and Si outermost. In rev-vdW-DF2 it had the lowest surface energy of 38 endings of 9 low-index faces that aren't polar, each in its smallest cell, at chemical potentials midway between those of the film's equilibria with its two neighbouring solids. In rev-vdW-DF2's tests of this slab with Cl, CO and an adatom, a finer k-mesh than the energies' moved an energy of adsorption by up to 0.02 eV (1.2%), and more held layers by 0.05 eV (3.8%), where the percentages are of those energies' mean size. The film is taken to be this form of the crystal, though it may grow in another, or be amorphous.", "method": "Plane-wave PAW DFT in our DFT code. rev-vdW-DF2 made the structures and vibrations, from starts that learned potentials proposed, and r²SCAN+rVV10, optB88-vdW and RPBE are single points on those structures. optB88-vdW is close kin to rev-vdW-DF2, so their agreement shows little, and RPBE has no dispersion, so it binds large fragments too weakly. A star marks what is adsorbed. Each fragment is alone in its cell on a clean face, where a film that grows is crowded and rough. Energies are electronic, with no zero-point energy unless they say so. The slab is Rh48Si48, with its lowest 48 atoms held, in a cell of 1.58 nm² by 27.5 Å, with a dipole correction. Its k-mesh is 2×2 shifted for structures and 2×2 shifted for energies, which are extrapolated from a Gaussian smearing of 0.2 eV. Each energy had a search for lower electronic states. rev-vdW-DF2's also tested for a magnet, and the other methods have spin only where it found one. Wavenumbers are with the slab held still, so by the reduced mass the stretch of a bond to one of its atoms is too low, by up to about half where that atom is much the lighter. Reactants and products are each at their lowest found, and apart, from runs that aren't among those timed here. For a metal complex that any cycle doses, a whole silane, H2, O2, O3 and N2O, that is only among the forms in which it lands from the gas. Atoms count as bonded within 1.22 times the sum of their covalent radii plus 0.1 Å, and hollows of different stacking aren't told apart.", "search": "The learned potential PET-MAD began 36 scans and 80 guesses with the bonds half made, and refined the lowest. Another learned potential climbed from 32 copies of the lowest tops. DFT tried 3 of the lowest paths, and a lower one may exist. Moves between sites and conformers are taken to be faster than the step. One calculator jumped between all these structures, which is the likely cause of any warning on its trajectory's energy.", "known_errors": ["Against 15 barriers of small molecules on Ru, Rh, Ir and NiAl, derived from measurements (three are those of functionals that match molecular beams, one of them RPBE), the mean absolute error was 0.41 eV (46% of the mean size) in rev-vdW-DF2, 0.50 (55%) in r²SCAN+rVV10, 0.35 (39%) in optB88-vdW and 0.16 (18%) in RPBE. On average rev-vdW-DF2 put the 7 from the gas 0.56 eV (77%) too low, the 5 splittings on the surface 0.29 eV (31%) too low and the 3 recombinations 0.28 eV (22%) too high. In rev-vdW-DF2, 29 differences between them of over 0.2 eV (0.87 on average) were 58% off, and 86% had the right sign. So rev-vdW-DF2 missed our pass mark (0.2 eV and 25%, with differences under 50% off and 85% right in sign). RPBE met it. Trends between faces are barely tested. No measured case had a halogen, a precursor or a large ligand, or was on Mo or a silicide.", "A random 162 steps were searched again on PET-MAD alone, about three times as hard and from another seed. In rev-vdW-DF2 its top was over 0.1 eV lower (about 14% of a typical barrier) in 24, and that much higher in 11. Only 10 of the lower ones were converged saddles that lead to the products, and those were at most 0.5 eV lower.", "As a test of the program alone, VASP made r²SCAN+rVV10 single points on the same structures for 1099 steps of smaller fragments without spin. Its barriers differed from our DFT code's by a mean 0.004 eV (0.6% of their mean size), and by at most 0.03."], "outcome": "On the lowest proposed path DFT couldn't converge this step's saddle, so the barrier is only an estimate, which may be too high or too low. The top is no stationary point: DFT relaxed it with its reacting coordinates held where PET-MAD's path was highest, and with springs on any other bond within the adsorbate that was about to part. Its distances from the slab were held too, as a first relaxation slid away from that point or was otherwise unsound. ", "reaction_energy_eV": {"rev-vdW-DF2": 0.13, "r²SCAN+rVV10": 0.22, "optB88-vdW": 0.21, "RPBE": 0.26, "range": "0.13 eV, 63% of their mean size (0.09 eV without RPBE)", "signs": "agree"}, "in_rev-vdW-DF2": {"apart": {"Si3H8*": "Si to 1 Rh and 1 Si; H to 1 Rh (×2); H to 1 Si (×2); Si to 1 Rh", "Cl*": "Cl to 1 Si", "HCl*": "no bond to the slab", "SiH3SiH2SiH2*": "Si to 2 Rh (×2); Si to 1 Rh and 1 Si; H to 1 Si; H to 1 Rh"}, "at_the_top": {"bonds_to_the_slab_Å": {"Si1–Rh(s)": [2.34], "Si1–Si(s)": [2.52], "H3–Si(s)": [1.72], "H4–Rh(s)": [1.78], "Cl12–Si(s)": [2.27]}, "own_bonds_Å": {"Si1–H2": 1.51, "Si1–H3": 1.71, "Si1–Si5": 2.37, "Si5–H6": 1.54, "Si5–H7": 1.5, "Si5–Si8": 2.35, "Si8–H9": 1.49, "Si8–H10": 1.52, "Si8–H11": 1.5, "H4–Cl12": 1.59}, "bader_charge_e": -0.5, "bader_charges_e": {"Si1": 1.25, "Si5": 1.22, "Si8": 1.87, "Cl12": -0.55}, "work_function_eV": {"clean": 4.84, "with_it": 4.63}, "d_band_centre_of_the_bonded_atoms_when_clean_eV": -2.06, "largest_move_of_a_slab_atom_Å": 0.19, "wavenumbers_cm-1": "137i 22i 41 59 73 91 131 143 196 205 258 346 357 389 441 455 464 492 584 626 661 683 705 827 840 870 874 902 1053 1368 1782 1919 2034 2080 2137 2160", "structure_Å": "Si1 0.00 0.00 1.70; H2 0.36 0.90 2.86; H3 -1.67 0.36 1.86; H4 3.49 0.00 1.01; Si5 -0.11 -2.22 2.51; H6 0.33 -3.30 1.49; H7 0.81 -2.41 3.69; Si8 -2.29 -2.77 3.18; H9 -3.12 -1.56 3.47; H10 -2.99 -3.50 2.04; H11 -2.33 -3.70 4.35; Cl12 4.53 0.19 2.20; Rh(s) 0.39 0.73 -0.48; Si(s) -1.94 0.55 0.18; Rh(s) 3.10 -0.24 -0.70; Si(s) 5.38 0.14 0.09"}}, "run_times": ["a search for a fragment's poses with the learned potential PET-MAD (107 atoms): 366 s on 16 vCPUs (AMD EPYC).", "a search for a step's saddles with the learned potential PET-MAD (108 atoms): 3,780 s on 16 vCPUs (AMD EPYC).", "rev-vdW-DF2 search for a saddle and its ends in our DFT code, with the learned potential PET-MAD choosing the steps, 2 runs (108 atoms): 2,355 to 5,656 s each on 16 vCPUs (Intel Xeon).", "rev-vdW-DF2 relaxation of a slab in our DFT code (96 atoms): 34 s on 16 vCPUs (AMD EPYC).", "rev-vdW-DF2 single point on a slab in our DFT code, with a search for lower electronic states, 3 runs (96 to 108 atoms): 38 to 498 s each on 16 vCPUs (AMD EPYC, Intel Xeon).", "r²SCAN+rVV10 single point on a slab in our DFT code, with a search for lower electronic states, 2 runs (96 to 108 atoms): 191 to 254 s each on 16 vCPUs (AMD EPYC, Intel Xeon).", "optB88-vdW single point on a slab in our DFT code, with a search for lower electronic states, 2 runs (96 to 108 atoms): 39 to 40 s each on 16 vCPUs (AMD EPYC).", "RPBE single point on a slab in our DFT code, with a search for lower electronic states, 2 runs (96 to 108 atoms): 29 to 37 s each on 16 vCPUs (AMD EPYC).", "searches for saddles and their ends with a learned potential, and not DFT (108 atoms): 43 s on one shared H100.", "rev-vdW-DF2 relaxation of a held top in our DFT code, with the learned potential PET-MAD choosing the steps, 2 runs (108 atoms): 114 to 161 s each on 16 vCPUs (AMD EPYC, Intel Xeon).", "rev-vdW-DF2 force constants of an adsorbate by finite differences in our DFT code, 2 runs (108 atoms): 744 to 1,013 s each on 16 vCPUs (AMD EPYC, Intel Xeon)."]}